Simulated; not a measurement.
{"title": "Selective deposition: the packing of a layer of SiMe₃(NMe₂) [(dimethylamino)trimethylsilane] on bare amorphous HfO₂", "series": [{"series": "Selective deposition: a layer of SiMe₃(NMe₂) [(dimethylamino)trimethylsilane] on each surface", "what_changes": "the surface"}, {"series": "Selective deposition: a layer of each inhibitor on bare amorphous HfO₂", "what_changes": "the inhibitor"}], "layer": "a layer of SiC₃H₉ and C₂H₆N from SiMe₃(NMe₂), held by Si–O bonds", "equation": "SiMe₃(NMe₂) → SiC₃H₉* + C₂H₆N*", "notation": "A star marks what is bound to the surface. The bonds to the face that are named or listed are only those of each molecule's largest fragment.", "method": {"slab": "The slab was cut from a glass that the learned potential PET-MAD-S 1.6 quenched from the melt, and that r²SCAN+rVV10 relaxed to zero stress. Its lower part is held, and carries three split water molecules. That potential placed the water, and annealed the slab, and r²SCAN+rVV10 then chose among several forms. For this record DFT relaxed all but the 49 held atoms of the slab's 93 (Hf₂₈H₆O₅₉), in a periodic cell of 11.05 by 10.82 Å at 92° (1.19 nm²) that is 27.5 Å high.", "dft": "Plane-wave PAW DFT, with a cutoff of 540 eV (around which the plane waves fade out), the Γ point alone, Gaussian smearing of 0.01 eV and a dipole correction. Each gas is one molecule in a box, at the same cutoff. Structures were converged on r²SCAN+rVV10's own forces, nearly always to 0.04 eV/Å, and to 0.1 unless a doubt says otherwise, by our optimiser, in which a learned potential only chooses the next point. Each energy is then a single point with a search for lower electronic states, magnetic ones included. The values in HSE06-D3(BJ), optB88-vdW, rev-vdW-DF2 and ωB97M-V are such single points on r²SCAN+rVV10's structures, and not those methods' own minima or saddles.", "form": "Its form is the product of a first reaction on the clean face: scission of its Si–NMe₂ bond. Our rule on r²SCAN+rVV10's rates picked it as the likeliest to last, of the forms that were calculated.", "search": "Molecules were added one at a time, from 189 starts in all, which the potential PET-MAD (PET-MAD-S 1.6, learned from r²SCAN without spin), with D3(BJ) added, relaxed and ranked. In that search each took the lowest site that was left, and the earlier ones kept theirs, though DFT may have preferred other sites at each coverage. The best were also annealed from 450 K with a second learned potential. At each listed coverage DFT took a few steps from the best few of each search, and relaxed the lowest. A lower packing may exist."}, "known_errors": ["This method's transition states missed our check against measurements: r²SCAN+rVV10 put 18 of 19, mostly of small molecules on silicon and metals, lower against the gas than experiments do, and was off by 0.38 eV on average (76% of their mean size, or 3.7 decades in a rate at 250 °C), and rev-vdW-DF2 by 0.30 eV (59%). A second check judged r²SCAN+rVV10's mean errors by pass marks that we fixed beforehand. Its measurements are mostly of small molecules, and its desorptions mostly of weakly bound ones, near 200 K. The 55 free-energy barriers to desorption from metals were 22% off, mostly too high, which passes, but is no better than guessing one value for all (rev-vdW-DF2 was 30% off, mostly too low, and misses). Without Au and Ag r²SCAN+rVV10's error is 32%, which would miss. The 31 on bare oxides and graphite were 18% off, which passes (rev-vdW-DF2 was 29% off, and misses). The 20 prefactors of desorption were 1.5 decades off, mostly too high, which only just passes, but is no better than guessing one value for all. The 16 free-energy barriers to a first reaction on metals were 26% off, mostly too low, which misses (rev-vdW-DF2 was 26% off, mostly too low, and misses). The 14 free-energy barriers to a layer's decomposition on metals were 51% off, mostly too high, which misses, and is no better than guessing one value for all (rev-vdW-DF2 was 50% off, and misses). The worst was four times too high, in a perfect layer that left its fragments no free site, and 3 more layers gave no value. The 10 chances that a precursor reacts at a collision were 4.2 decades off, too high in 8, which misses, and is no better than guessing one value for all (rev-vdW-DF2 was 4.0 decades off, too high in 8, and misses). About half of those references are our estimates from the dose that saturates a face, whereas the calculation is for its best site. The 12 chances that H₂ or CH₄ reacts at a collision with a metal were 1.6 decades off, too high in 12, which passes (rev-vdW-DF2 was 1.0 decades off, too high in 10, and passes). The 43 full layers' densities were 27% off, which misses. On metals the outcome was right for 42 of 43 molecules that react on heating, and 18 of 27 that leave whole, which misses. Another 5 of its slowest cases hadn't ended. No rate was checked for a precursor of Mo, Ru or Hf, on a native oxide, or for any precursor on a layer.", "Of 30 random early layers that were searched again, twice as hard and from another seed, 28 (nine on conductors) were compared in r²SCAN+rVV10, as the other two had since been given another form. The full layer's count changed in 10 (36%), by one molecule in seven and by two in three, so its density is rough. At the same coverage the mean energy of adding moved by 0.05 eV on average (4% of its mean size), either way. The first molecule's moved by over 0.1 eV in five, and by 0.69 eV (32%) at most.", "This is one patch of 1.2 nm² of one glass, whose sites differ from each other and from other patches'.", "Every molecule takes one form, that of the first on the clean face, and counts only if it lies about as close to the face as that. Later reactions, such as further bonds to the face or cross-links, are left out, as are the barriers to adding each molecule. The cell holds a whole number of molecules, so the density comes in steps of 0.84 per nm². A real layer has disorder and gaps that so small a cell can't show.", "Energies are electronic ones, extrapolated to no smearing, with no zero-point, thermal or entropy terms and no spin–orbit coupling. They hold for this slab and coverage, and the slab's size wasn't varied for this case.", "These are calculated steps on ideal slabs, and no forecast of whether or where a film grows, even where the methods agree. A rule that we built on such steps called 22 of 50 published cases of selective deposition rightly (44%), where always saying “no selectivity” gets 25."], "doubts": ["Some of these results are doubtful; see the notes after them."], "coverages": {"about": "An energy of adding is the equation's, for each molecule that was added since the row before, and is negative where that is favourable. Heights are those of each molecule's top atom above the clean face's four highest heavy atoms. The hidden share and the widest opening (a circle's diameter) are of the molecules' van der Waals spheres, seen from straight above. The spacing is the mean distance to the nearest molecule's foot. Charges are Bader's, for each molecule's largest fragment. All but the energies are r²SCAN+rVV10's.", "in_order": [{"molecules": 0, "per_nm2": 0.0, "dipole_e_Å": -0.37, "levels_from_the_vacuum_eV": {"highest_filled": -7.08, "lowest_empty": -2.79}}, {"molecules": 1, "per_nm2": 0.8, "is": "the full layer", "energy_of_adding_eV": {"rev-vdW-DF2": -1.81, "optB88-vdW": -2.05, "HSE06-D3(BJ)": -2.35, "ωB97M-V": -2.26}, "bonds_to_the_face": {"Si–O": {"for_each_molecule": 1.0, "mean_Å": 1.68}}, "heights_Å": [3.9], "spacing_Å": 10.8, "hidden_share": 0.43, "widest_opening_Å": 6.2, "charge_e": 0.85, "dipole_e_Å": 0.24, "levels_from_the_vacuum_eV": {"highest_filled": -4.65, "lowest_empty": -1.76}}, {"molecules": 2, "per_nm2": 1.7, "is": "one more than the full layer", "bonds_to_the_face": {"Si–O": {"for_each_molecule": 1.0, "mean_Å": 1.68}}, "heights_Å": [3.0, 4.7], "spacing_Å": 7.3, "hidden_share": 0.84, "widest_opening_Å": 2.5, "charge_e": 0.84, "dipole_e_Å": 0.17, "levels_from_the_vacuum_eV": {"highest_filled": -4.62, "lowest_empty": -1.82}}]}, "full_layer": {"criterion": "By our own criterion the layer is full once further molecules would each gain over 0.8 eV less than the first, on average. That is, roughly and within bounds of our own, how much more weakly a molecule could bind and still be taken up and stay at 200 °C.", "molecules": 1, "per_nm2": 0.8, "count_by_each_method_among_the_listed_coverages": {"r²SCAN+rVV10": 1, "rev-vdW-DF2": 1, "optB88-vdW": 2, "HSE06-D3(BJ)": 1, "ωB97M-V": 1}}, "values": [{"quantity": "the energy of adding the first molecule"}], "structure": {"about": "The full layer as r²SCAN+rVV10 relaxed it, in Å, without the hydrogens on carbon. The vacuum lies along +z.", "cell_in_the_plane": [[11.05, 0.0], [-0.3, 10.82]], "molecules": ["Si 3.71 2.97 18.70; C 4.18 1.49 19.72; C 1.95 2.85 18.09; C 4.02 4.59 19.55; C 4.11 7.83 17.64; N 2.84 7.16 17.37; C 1.87 7.43 18.42"], "atoms_of_the_face_that_they_are_bonded_to": "O 4.64 2.95 17.31; Hf 2.16 6.81 15.49"}, "notes_on_the_results": {"doubts": ["The layer that we call full hides 43% of the face, not counting the face's own groups, and has an opening 6.2 Å wide. One more molecule can be added, and only our criterion on its energy stops the layer there.", "Its first molecule's energy is -2.20 eV in r²SCAN+rVV10, where the separate calculation of its reactions on the clean face gave -2.64, at another site or in another pose or cell."]}, "run_times": ["search for a layer's packing with the learned potential PET-MAD and D3(BJ), 3 runs (115 to 159 atoms): 517 to 691 s each on 32 vCPUs (AMD EPYC).", "r²SCAN+rVV10 relaxation, with the learned potential PET-MAD choosing the steps, 2 runs (93 atoms): 23 to 188 s each on 16 vCPUs (AMD EPYC, Intel Xeon).", "r²SCAN+rVV10 single point, with a search for lower electronic states, 4 runs (93 to 137 atoms): 83 to 225 s each on 16 vCPUs (AMD EPYC, Intel Xeon).", "anneals by molecular dynamics, and relaxations with a learned potential, and not DFT, 2 runs (115 to 137 atoms): 135 to 172 s each on one shared H100.", "r²SCAN+rVV10 start of a relaxation, with the learned potential PET-MAD choosing the steps, 10 runs (115 to 137 atoms): 47 to 322 s each on 16 vCPUs (AMD EPYC, Intel Xeon).", "r²SCAN+rVV10 relaxation of a molecule in the DFT code, with the learned potential PET-MAD choosing the steps (22 atoms): 44 s on 8 vCPUs (AMD EPYC).", "r²SCAN+rVV10 single point of a molecule in the DFT code, with a search for lower electronic states (22 atoms): 49 s on 8 vCPUs (AMD EPYC).", "rev-vdW-DF2 single point, with a search for lower electronic states, 4 runs (93 to 137 atoms): 47 to 88 s each on 16 vCPUs (AMD EPYC, Intel Xeon).", "optB88-vdW single point, with a search for lower electronic states, 4 runs (93 to 137 atoms): 61 to 251 s each on 16 vCPUs (AMD EPYC, Intel Xeon).", "HSE06-D3(BJ) single point, with a search for lower electronic states, 4 runs (93 to 137 atoms): 352 to 1,191 s each on 16 vCPUs (AMD EPYC, Intel Xeon).", "ωB97M-V single point, with a search for lower electronic states, 4 runs (93 to 137 atoms): 1,429 to 4,031 s each on 16 vCPUs (AMD EPYC, Intel Xeon).", "rev-vdW-DF2 single point of a molecule in the DFT code, with a search for lower electronic states (22 atoms): 26 s on 8 vCPUs (AMD EPYC).", "optB88-vdW single point of a molecule in the DFT code, with a search for lower electronic states (22 atoms): 25 s on 8 vCPUs (AMD EPYC).", "HSE06-D3(BJ) single point of a molecule in the DFT code, with a search for lower electronic states (22 atoms): 11 s on one H200.", "ωB97M-V single point of a molecule in the DFT code, with a search for lower electronic states (22 atoms): 22 s on one H200."]}